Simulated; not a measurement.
{"formula": "NaInTeS", "space_group": "Cc", "property": "effective masses", "method": {"name": "r²SCAN+rVV10 without spin–orbit coupling or phonons, as the bare bands' conductivity masses, averaged over each edge's carriers at 300 K", "program": "The DFT code and BoltzTraP2 26.3.1", "known_error": "In our tests against HSE06 with spin–orbit coupling, r²SCAN's mean masses were 8% off for the electrons of 12 semiconductors and 13% off for the holes of nine, which were mostly too light."}, "notes": ["A carrier's mass is the harmonic mean over directions.", "The distance to the next band is the least at one k-point, among the states within 0.1 eV of the edge.", "Spin–orbit coupling on its heavy atoms can change the masses markedly.", "The remaining notes are on the crystal's structure and ground state.", "The gap in r²SCAN+rVV10 is typically 20 to 30% too narrow, by our tests."], "caution": "The crystal's structure or ground state is in some doubt; see the notes after the results.", "values": {"electron_mass_mₑ": 0.26, "electron_masses_by_direction_mₑ": {"at 2° from the normal to the bc plane": 0.28, "across that direction": 0.25}, "electron_density_of_states_mass_mₑ": 0.25, "effective_density_of_conduction_states_at_300_K_per_cm3": 3.2e+18, "conduction_bottom_at": "Γ", "distance_to_the_next_conduction_band_eV": 0.75, "hole_mass_mₑ": 0.86, "hole_masses_by_direction_mₑ": {"at 19° from the normal to the ab plane": 0.45, "along b": 1.1, "at 19° from a": 2.8}, "hole_density_of_states_mass_mₑ": 1.0, "effective_density_of_valence_states_at_300_K_per_cm3": 2.6e+19, "valence_top_at": "Γ", "distance_to_the_next_valence_band_eV": 0.33}, "structure": {"cell": {"a": 9.475, "b": 10.369, "c": 6.543, "beta": 131.59}, "sites": [["Na", "4a", 0, 0.1457, 0], ["In", "4a", 0.0194, 0.389, 0.4458], ["Te", "4a", 0.1368, 0.1413, 0.6653], ["S", "4a", 0.1158, 0.3997, 0.1749]], "relaxed_in": "r²SCAN+rVV10", "starting_structure": "a calculated one from the Open Quantum Materials Database"}, "ground_state": {"method": "r²SCAN+rVV10", "program": "dft", "energy_above_hull_meV_per_atom": 50, "magnetic_order": "none"}, "notes_on_the_results": {"notes": ["The remaining notes are on the crystal's structure and ground state.", "The crystal's relaxation moved far from the starting structure."]}, "run_times": {"this_property": ["r²SCAN+rVV10 single point with band energies, 5 runs (8 atoms, 48 k-points): from 9 s (bands at 266 k-points) to 36 s (bands at 320 k-points) on 16 vCPUs, summing to 77 s.", "BoltzTraP2, band interpolation and Boltzmann transport (8 atoms, 3 bands, 595 irreducible k-points): 5 s on 4 vCPUs (AMD EPYC).", "Together these used 21 vCPU-minutes."]}}